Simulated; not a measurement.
{"formula": "AgInO2", "space_group": "R-3m", "property": "the band gap in LAK, TASK, mTASK or HLE17, semilocal stand-ins for a hybrid", "method": {"name": "a meta-GGA made for gaps, starting from the crystal as relaxed in r²SCAN", "program": "VASP 6.6.1", "settings": {"functional": "mTASK"}, "run_in": "mTASK", "in_general": "Each meta-GGA is self-consistent on the ground state's structure and magnetic order, without spin–orbit coupling. In our tests against measured gaps, mean errors for s–p semiconductors and wide-gap insulators were: TASK +0.1 and −0.5 eV, mTASK +0.4 and +0.5, LAK −0.2 and −2.4, HLE17 −0.3 and −1.7, and r²SCAN −0.6 and −2.5. All were low for oxides with empty d shells, and TASK averaged −0.7 in oxides and fluorides. VASP gives the levels, and our own scripts find the band edges. Any check in GPAW calls Libxc through a wrapper of our own for LAK and HLE17, and makes some of its PAW files afresh."}, "values": {"band_gap_in_mTASK_in_eV": 1.45, "excess_of_the_least_direct_gap_over_the_band_gap_in_mTASK_in_eV": 0.84}, "structure": {"cell": {"a": 3.284, "c": 18.951}, "sites": [["Ag", "3a", 0, 0, 0], ["In", "3b", 0, 0, 0.5], ["O", "6c", 0, 0, 0.11]], "relaxed_in": "r²SCAN", "starting_structure": "a measured one from the Crystallography Open Database"}, "notes_on_the_results": {"notes": ["Band gap in mTASK, by VASP, on the structure that r²SCAN gave: 1.45 eV, indirect, from a point near k = (0.14, 0.43, 1) to Γ. The least direct gap is 2.29 eV, at Γ. Here k is in the reciprocal axes of the conventional cell.", "Band gap in r²SCAN itself, by our DFT code in the ground state: 0.73 eV, indirect, from a point near k = (0.16, 0.42, 1) to Γ."]}, "run_times": {"this_calculation": ["VASP, mTASK ground state and band-edge search (4 atoms, 432 k-points): 3.6 min on 16 vCPUs (AMD EPYC)."]}}